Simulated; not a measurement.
{"formula": "La5YAg4", "space_group": "P4/mmm", "property": "orbital make-up of the electronic states", "method": {"name": "r²SCAN, with Löwdin's projections of the states", "program": "our DFT code", "known_error": "In our tests on 61 crystals, our DFT code and VASP agreed within 0.05 eV on a centre and 1 point on a share nine times in ten, but another choice of orbitals often changes a share by 10 to 60% of itself, and typically moves a centre by 0.1 eV, or by 0.3 for an early metal's d and 0.7 for a metal's p."}, "notes": ["Our DFT code projects the states on free atoms' orbitals, made orthogonal by Löwdin's method, and our own script averages over energy, so counts and shares are approximate.", "The remaining notes are on the crystal's structure and ground state.", "r²SCAN can give a metal moments that are too large, or that the real one lacks, and can choose the wrong order."], "values": {"filled_shells": null, "shares_at_the_fermi_level_percent": null}, "structure": {"cell": {"a": 3.817, "c": 20.246}, "sites": [["La", "1a", 0, 0, 0], ["La", "2g", 0, 0, 0.1881], ["La", "2g", 0, 0, 0.3763], ["Y", "1d", 0.5, 0.5, 0.5], ["Ag", "2h", 0.5, 0.5, 0.0935], ["Ag", "2h", 0.5, 0.5, 0.2848]], "relaxed_in": "r²SCAN", "starting_structure": "a calculated one from the Alexandria database"}, "ground_state": {"method": "r²SCAN", "program": "our DFT code", "energy_above_hull_meV_per_atom": 27, "magnetic_order": "antiferromagnetic"}, "notes_on_the_results": {"notes": ["A run for this analysis departs from the ground state's: a moment differs by 0.25 μB. So one of the two isn't converged, or they are in different states. For that reason its figures, which follow, don't count as the crystal's values. Filled states per atom, of the shells that this analysis covers, with their centre, and in brackets their mean energies around the 10% and the 90% mark: La 5d, 2.3 electrons at −1.45 eV (−4.35 to −0.20); La 4f, 0.1 electrons at −1.28 eV (−5.03 to −0.10); Y 4d, 1.9 electrons at −0.62 eV (−1.66 to −0.10); Ag 4d, 9.7 electrons at −5.04 eV (−5.28 to −4.74). Energies are from the Fermi level, and states are counted down to −12 eV, or −17 for La 5d and Y 4d. A shell may have gaps between its marks, and a little weight in a distant band can pull either one far out. The d shells of La and Y are wide enough to take in part of their neighbours' states, so their counts can be too high. The f shell of La is empty in the free atom, so what is counted in it is mixed in from other states, and depends much on the projection.", "A run for this analysis departs from the ground state's: a moment differs by 0.25 μB. So one of the two isn't converged, or they are in different states. For that reason its figures, which follow, don't count as the crystal's values. States at the Fermi level, per eV and per atom of each element: La 5d 1.080, La 4f 0.116, Y 4d 1.582 and Ag 4d 0.062. So the states there are 59% La 5d, 6% La 4f, 17% Y 4d, 3% Ag 4d and 15% in other orbitals. The d shells of La and Y are wide enough to take in part of their neighbours' states, so their shares can be too high. The f shell of La is empty in the free atom, so its share depends much on the projection. All the states, of both spins, per eV and atom: 0.923 at the Fermi level. Below it they average 1.016 over 0.3 eV and 0.794 over 1.5 eV, and above it 1.210 and 1.410. Within 1.5 eV of the Fermi level, and averaged over about 0.1 eV, that density is highest (3.35) at the upper end of that range. It is lowest (0.31) at −1.30 eV."]}, "run_times": {"this_property": ["Our DFT code, r²SCAN single point with density of states, 4 runs (10 atoms, 1,156-point k-mesh for the density of states, spin-polarised): from 2.0 min to 5.1 min (both of those: 588 k-points) on 16 vCPUs, summing to 11 min."]}}